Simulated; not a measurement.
{"material": "amorphous Ta₀.₆Sc₀.₄O₂.₁ on 4H-SiC", "family": "amorphous insulators on GaN and silicon carbide", "design": {"channel": "4H-SiC", "host": "Ta", "guest": "Sc", "share": 0.4, "nitrogen": 0}, "what": "one cell of amorphous Ta₀.₆Sc₀.₄O₂.₁", "formula": "Sc13Ta19O67", "method": "Quenched from the melt with the learned potential PET-MAD, which also gave the vibrations, and relaxed with its cell in r²SCAN (our DFT code). The gap with vibrations is from one snapshot, so its difference from the gap at rest is noisy. A gap is at Γ. It passes over one filled level for every 20 anions, and up to as many empty ones that are spread over fewer than ten atoms. The optical permittivity is from r²SCAN in VASP.", "check_against_measurements": {"summary": "Barriers for holes were compared with 18 photoemission values from three groups, mostly of simple oxides on GaN. A change of insulator within one group's values was 0.63 eV off, against 1.03 eV for predicting no change, but among the metal oxides alone it was hardly better than predicting no change. Barriers for electrons failed the same check (1.6 eV off, no better than no change), and oxynitrides, the interface's own dipole and the other properties are unchecked.", "properties": {"barrier for holes": {"bar": "missed, with an error in a change of 0.63 eV, where 0.5 was allowed and predicting no change gives 1.03", "least_change_taken_as_resolved": "0.65 eV"}}, "failed": {"barrier for electrons": "an error in a change of 1.63 eV, against a bar of 0.50 and 1.60 for predicting no change"}}, "known_limit": "Against 12 measured cases on GaN and SiC, ten of this method's conduction edges were within about 0.8 eV, as often high as low. MgO's was about 3 eV too low, and that of an oxide of Al and Ti 1.5 eV too high. So a change in the barrier for electrons between insulators was no better than predicting none.", "caveats": ["By our own rule, a cell is partly crystallised if its cations' strongest Bragg peak is over half a perfect crystal's. Glassy ones have 0.15 to 0.4 of it, and some lie between.", "The hybrid's gaps of these glasses can miss those of real films by about 2 eV either way. Silica's is 9.9 eV against a measured 8.9 (Afanas'ev and Stesmans, 2000), and MgO's barriers on GaN are 2.3 eV for holes and 0.1 for electrons, against a measured 1.2 and 2.8 (Supardan and colleagues, 2019)."], "quench_ps": 13.8, "partly_crystallised": false, "density_g_cm3": 6.286, "optical_permittivity_zz": 4.141, "gap_ev": {"r2scan": 3.639, "hse06": 4.688, "dielectric_dependent_pbe0": 5.378, "dielectric_dependent_pbe0_with_vibrations": 5.145}, "cations": {"Sc": {"anions_around": 6.462, "median_bond_angstrom": 2.128}, "Ta": {"anions_around": 5.789, "median_bond_angstrom": 1.966}}, "largest_force_left_ev_angstrom": 0.024, "structure_from_learned_potential": {"lattice_angstrom": [[11.03, 0.0, 0.0], [0.0, 11.03, 0.0], [0.0, 0.0, 11.03]], "sites_fractional": [["O", 0.2016, 0.678, 0.3742], ["O", 0.1532, 0.7405, 0.0464], ["O", 0.8268, 0.7292, 0.6575], ["Sc", 0.694, 0.7532, 0.7936], ["Sc", 0.551, 0.5958, 0.3042], ["O", 0.9812, 0.0005, 0.9354], ["Ta", 0.456, 0.3799, 0.4976], ["Sc", 0.9115, 0.3955, 0.4857], ["O", 0.7677, 0.5789, 0.8351], ["O", 0.5949, 0.8383, 0.6513], ["Ta", 0.2527, 0.8424, 0.966], ["O", 0.634, 0.5007, 0.1612], ["O", 0.2471, 0.0133, 0.0165], ["Sc", 0.9349, 0.5873, 0.7292], ["O", 0.2366, 0.9116, 0.4794], ["O", 0.0771, 0.3495, 0.5842], ["O", 0.8082, 0.2879, 0.307], ["O", 0.7621, 0.3556, 0.0451], ["O", 0.337, 0.4537, 0.8433], ["O", 0.8016, 0.8689, 0.8759], ["Sc", 0.3249, 0.8083, 0.3004], ["Ta", 0.2429, 0.0589, 0.1947], ["O", 0.6648, 0.6696, 0.4639], ["O", 0.9526, 0.0247, 0.6813], ["O", 0.5418, 0.1508, 0.8353], ["O", 0.0033, 0.5994, 0.5494], ["O", 0.1986, 0.1336, 0.5615], ["O", 0.4616, 0.5542, 0.4708], ["Ta", 0.1849, 0.2905, 0.4613], ["O", 0.041, 0.3116, 0.3671], ["Ta", 0.5193, 0.7188, 0.5521], ["O", 0.6155, 0.2084, 0.1326], ["Sc", 0.0687, 0.9894, 0.5425], ["O", 0.2556, 0.4183, 0.3528], ["Sc", 0.983, 0.8701, 0.7916], ["Ta", 0.6248, 0.2542, 0.951], ["Ta", 0.7279, 0.543, 0.0083], ["O", 0.0612, 0.5879, 0.187], ["O", 0.4603, 0.8018, 0.4223], ["Ta", 0.6743, 0.3357, 0.2221], ["O", 0.0747, 0.0821, 0.1611], ["O", 0.8441, 0.5308, 0.3815], ["Ta", 0.334, 0.0524, 0.4712], ["Ta", 0.915, 0.3415, 0.9274], ["Sc", 0.1672, 0.7038, 0.5581], ["Ta", 0.8498, 0.6675, 0.4808], ["O", 0.2568, 0.2199, 0.1098], ["O", 0.8532, 0.2368, 0.5712], ["O", 0.3587, 0.7185, 0.8912], ["O", 0.5657, 0.3504, 0.6141], ["O", 0.6644, 0.9324, 0.0738], ["O", 0.0607, 0.8265, 0.624], ["O", 0.9875, 0.6984, 0.8802], ["O", 0.352, 0.7187, 0.6256], ["O", 0.5373, 0.8953, 0.8676], ["O", 0.012, 0.4385, 0.8176], ["Ta", 0.361, 0.6077, 0.7681], ["Sc", 0.0981, 0.1338, 0.9713], ["O", 0.1768, 0.8998, 0.2385], ["O", 0.9858, 0.0426, 0.3923], ["Ta", 0.5515, 0.0058, 0.7409], ["O", 0.801, 0.6693, 0.0932], ["O", 0.1698, 0.8826, 0.8298], ["O", 0.203, 0.2669, 0.8766], ["O", 0.1952, 0.5825, 0.7101], ["O", 0.8565, 0.038, 0.182], ["O", 0.9967, 0.2702, 0.0537], ["O", 0.4366, 0.0268, 0.6121], ["O", 0.5329, 0.5995, 0.7105], ["O", 0.8151, 0.4836, 0.622], ["O", 0.2127, 0.1488, 0.3435], ["O", 0.3802, 0.0032, 0.3049], ["O", 0.5862, 0.7424, 0.21], ["O", 0.2557, 0.473, 0.0928], ["O", 0.3027, 0.3825, 0.5859], ["O", 0.6064, 0.4239, 0.9026], ["O", 0.9398, 0.8352, 0.101], ["Sc", 0.9832, 0.911, 0.2632], ["Ta", 0.3033, 0.3409, 0.9974], ["O", 0.6057, 0.6763, 0.9614], ["O", 0.3909, 0.8498, 0.0977], ["O", 0.4603, 0.292, 0.0037], ["O", 0.9103, 0.7895, 0.3842], ["Ta", 0.555, 0.8088, 0.0626], ["O", 0.7058, 0.0565, 0.6934], ["Ta", 0.2202, 0.551, 0.2511], ["Sc", 0.6707, 0.4527, 0.7261], ["Ta", 0.9794, 0.6729, 0.0531], ["Sc", 0.9566, 0.1765, 0.2676], ["O", 0.5606, 0.3805, 0.3445], ["O", 0.7664, 0.2999, 0.8111], ["O", 0.3739, 0.6295, 0.2336], ["O", 0.7618, 0.1258, 0.9528], ["Sc", 0.1751, 0.394, 0.7353], ["O", 0.977, 0.2092, 0.8261], ["O", 0.3955, 0.2233, 0.449], ["Ta", 0.8274, 0.981, 0.021], ["Ta", 0.8477, 0.1566, 0.7118], ["O", 0.9095, 0.5068, 0.0062]]}, "structure_after_r2scan": {"lattice_angstrom": [[11.168, 0.037, -0.022], [0.037, 11.2, 0.112], [-0.022, 0.112, 10.761]], "sites_fractional": [["O", 0.2048, 0.6802, 0.3736], ["O", 0.1525, 0.7406, 0.0474], ["O", 0.8237, 0.7248, 0.6503], ["Sc", 0.7026, 0.7519, 0.7877], ["Sc", 0.5478, 0.5961, 0.3022], ["O", 0.98, 0.0031, 0.9361], ["Ta", 0.4523, 0.3796, 0.5001], ["Sc", 0.9093, 0.3865, 0.4814], ["O", 0.769, 0.5776, 0.8323], ["O", 0.5905, 0.8364, 0.6533], ["Ta", 0.2526, 0.8418, 0.9669], ["O", 0.6398, 0.5003, 0.1665], ["O", 0.2424, 0.0117, 0.0139], ["Sc", 0.9358, 0.5875, 0.7269], ["O", 0.2376, 0.9171, 0.4886], ["O", 0.0771, 0.3524, 0.5836], ["O", 0.8089, 0.2853, 0.3151], ["O", 0.7641, 0.3569, 0.0462], ["O", 0.3368, 0.4553, 0.8462], ["O", 0.8043, 0.8684, 0.8724], ["Sc", 0.3266, 0.8061, 0.2949], ["Ta", 0.241, 0.0574, 0.1944], ["O", 0.6632, 0.6637, 0.4635], ["O", 0.9542, 0.0291, 0.6854], ["O", 0.5473, 0.1543, 0.8316], ["O", 0.0043, 0.6072, 0.5475], ["O", 0.1987, 0.1365, 0.5692], ["O", 0.4618, 0.5504, 0.471], ["Ta", 0.1849, 0.289, 0.4628], ["O", 0.0416, 0.3048, 0.3648], ["Ta", 0.5208, 0.7167, 0.5531], ["O", 0.6229, 0.2103, 0.1328], ["Sc", 0.0713, 0.9948, 0.5473], ["O", 0.2515, 0.4218, 0.3561], ["Sc", 0.9855, 0.872, 0.7939], ["Ta", 0.6262, 0.2574, 0.9499], ["Ta", 0.7298, 0.5454, 0.0099], ["O", 0.062, 0.5858, 0.1881], ["O", 0.4615, 0.7951, 0.4161], ["Ta", 0.6766, 0.3354, 0.2269], ["O", 0.0742, 0.0821, 0.1603], ["O", 0.8449, 0.5253, 0.3755], ["Ta", 0.3312, 0.0556, 0.4731], ["Ta", 0.9146, 0.3451, 0.9291], ["Sc", 0.165, 0.7096, 0.5585], ["Ta", 0.8489, 0.6612, 0.4733], ["O", 0.2603, 0.2155, 0.1102], ["O", 0.8494, 0.2357, 0.5772], ["O", 0.3591, 0.718, 0.8949], ["O", 0.5625, 0.351, 0.6193], ["O", 0.6671, 0.9289, 0.0756], ["O", 0.0547, 0.8298, 0.6225], ["O", 0.9862, 0.6976, 0.8783], ["O", 0.3529, 0.7161, 0.6224], ["O", 0.5276, 0.904, 0.8744], ["O", 0.0123, 0.4406, 0.8188], ["Ta", 0.3611, 0.6088, 0.7699], ["Sc", 0.0954, 0.1362, 0.9694], ["O", 0.1767, 0.8998, 0.2405], ["O", 0.9855, 0.0388, 0.3931], ["Ta", 0.5537, 0.0097, 0.7416], ["O", 0.8028, 0.669, 0.0949], ["O", 0.1704, 0.8825, 0.8265], ["O", 0.201, 0.2714, 0.8774], ["O", 0.1961, 0.5858, 0.7113], ["O", 0.8581, 0.0368, 0.1801], ["O", 0.9952, 0.2713, 0.0589], ["O", 0.4406, 0.0319, 0.6111], ["O", 0.5316, 0.5989, 0.7119], ["O", 0.8196, 0.4828, 0.618], ["O", 0.2092, 0.1448, 0.3466], ["O", 0.3777, 0.0044, 0.3059], ["O", 0.5845, 0.7393, 0.205], ["O", 0.2574, 0.4674, 0.0953], ["O", 0.3014, 0.3811, 0.5905], ["O", 0.6079, 0.4261, 0.9031], ["O", 0.9394, 0.8338, 0.0987], ["Sc", 0.9857, 0.9107, 0.2618], ["Ta", 0.3057, 0.3393, 0.9976], ["O", 0.6118, 0.6812, 0.958], ["O", 0.3907, 0.8505, 0.0995], ["O", 0.4622, 0.2909, 0.0006], ["O", 0.9066, 0.7825, 0.3735], ["Ta", 0.5542, 0.8128, 0.0554], ["O", 0.7084, 0.0494, 0.692], ["Ta", 0.2217, 0.5532, 0.25], ["Sc", 0.6731, 0.4549, 0.7225], ["Ta", 0.9773, 0.6727, 0.0553], ["Sc", 0.9559, 0.1742, 0.2658], ["O", 0.5582, 0.3727, 0.3465], ["O", 0.7674, 0.3043, 0.8117], ["O", 0.3735, 0.6293, 0.2292], ["O", 0.7624, 0.1229, 0.9419], ["Sc", 0.1752, 0.4, 0.7356], ["O", 0.975, 0.213, 0.829], ["O", 0.3857, 0.2279, 0.4485], ["Ta", 0.8263, 0.9795, 0.0189], ["Ta", 0.8444, 0.1528, 0.7207], ["O", 0.9081, 0.5079, 0.01]]}, "run_times": ["r²SCAN and HSE06 on the channel's crystal in our DFT code (8 atoms): 8 s on 16 vCPUs (Intel Xeon).", "melt, quench and vibrations of the glass with PET-MAD, 6 runs (99 atoms): 2,067 to 2,148 s each on 4 vCPUs (AMD EPYC).", "r²SCAN relaxation of the glass in our DFT code, 6 runs (99 atoms): 135 to 538 s each on 16 vCPUs (AMD EPYC, Intel Xeon).", "levels of the glass in our DFT code, once with HSE06 and twice with dielectric-dependent PBE0, 6 runs (99 atoms): 218 to 419 s each on 16 vCPUs (AMD EPYC).", "melt and quench of the insulator on the channel with PET-MAD, 10 runs (273 atoms): 641 to 1,778 s each on 16 vCPUs (AMD EPYC, Intel Xeon).", "r²SCAN relaxation of the stack in our DFT code, 10 runs (369 atoms): 207 to 399 s each on 16 vCPUs (AMD EPYC, Intel Xeon)."]}